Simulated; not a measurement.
{"formula": "Y4GeP3", "space_group": "Pm-3m", "property": "plasma frequency and Fermi velocity", "method": {"name": "r²SCAN", "program": "The DFT code and BoltzTraP2 26.3.1", "known_error": "In our tests on 28 metals, its plasma frequencies missed the measured ones by 13% in the median and were mostly too high, most of all in the magnets Fe and FeSn, at 1.7 and 2.6 times the measured."}, "notes": ["BoltzTraP2 interpolated the bands from 55 irreducible k-points. The sums over the Fermi surface are at 300 K, without spin–orbit coupling. The plasma frequency is Drude's, unscreened. All electrons are taken to have one mean free path λ, which isn't calculated. Correlations that make electrons heavier are left out."], "values": {"plasma_frequency_eV": 3.35, "rms_fermi_velocity_1e5_m_per_s": 6.09, "resistivity_times_mean_free_path_1e-16_ohm_m2": 27.0}, "structure": {"cell": {"a": 5.728}, "sites": [["Y", "1a", 0, 0, 0], ["Y", "3c", 0, 0.5, 0.5], ["Ge", "1b", 0.5, 0.5, 0.5], ["P", "3d", 0.5, 0, 0]], "relaxed_in": "r²SCAN", "starting_structure": "a calculated one from the Alexandria database"}, "ground_state": {"method": "r²SCAN", "program": "dft", "energy_above_hull_meV_per_atom": 77, "magnetic_order": "none"}, "notes_on_the_results": {"notes": ["On their own k-mesh, these sums have 0.27 states per eV and atom at the Fermi level."]}, "run_times": {"this_property": ["r²SCAN single point with band energies, 2 runs (8 atoms, 256 k-points): 11 s (bands at 28 k-points) and 13 s (bands at 55 k-points) on 4 vCPUs (Intel Xeon).", "r²SCAN single point with band energies (8 atoms, 256 k-points, bands at 320 k-points): 9 s on 16 vCPUs (Intel Xeon).", "BoltzTraP2, band interpolation and Boltzmann transport, 2 runs (8 atoms, 6 bands): 3 s (28 irreducible k-points) and 3 s (55 irreducible k-points) on 4 vCPUs (AMD EPYC).", "Together these used 4.4 vCPU-minutes."]}}